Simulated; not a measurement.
{"formula": "Fe3Pt7", "space_group": "C2/m", "property": "plasma frequency and Fermi velocity", "method": {"name": "r²SCAN", "program": "The DFT code and BoltzTraP2 26.3.1", "known_error": "In our tests on 28 metals, its plasma frequencies missed the measured ones by 13% in the median and were mostly too high, most of all in the magnets Fe and FeSn, at 1.7 and 2.6 times the measured."}, "notes": ["BoltzTraP2 interpolated the bands from 4108 irreducible k-points. The sums over the Fermi surface are at 300 K, without spin–orbit coupling. The plasma frequency is Drude's, unscreened. All electrons are taken to have one mean free path λ, which isn't calculated. Correlations that make electrons heavier are left out.", "These are the figures of the magnetic order that is given, and can change much with that order.", "The remaining notes are on the crystal's structure and ground state.", "r²SCAN puts the magnetic metals Cr, Fe and Co too low in energy beside many of their compounds, so one that has been made can seem unstable, most of all where that element is among its competing phases.", "r²SCAN can give a metal moments that are too large, or that the real one lacks, and can choose the wrong order."], "structure": {"cell": {"a": 12.458, "b": 7.736, "c": 6.053, "beta": 91.43}, "sites": [["Fe", "4g", 0, 0.2325, 0], ["Fe", "4i", 0.2489, 0, 0.515], ["Fe", "4i", 0.3421, 0, 0.0996], ["Pt", "4i", 0.0528, 0, 0.3053], ["Pt", "4i", 0.1498, 0, 0.8908], ["Pt", "4i", 0.452, 0, 0.7426], ["Pt", "8j", 0.0999, 0.2685, 0.6054], ["Pt", "8j", 0.1997, 0.2471, 0.2029]], "relaxed_in": "r²SCAN", "starting_structure": "a calculated one from the Alexandria database"}, "values": {"plasma_frequency_eV": 3.64, "rms_fermi_velocity_1e5_m_per_s": 3.69, "resistivity_times_mean_free_path_1e-16_ohm_m2": 17.5, "lowest_plasma_frequency_eV": 3.36, "highest_plasma_frequency_eV": 4.05, "resistivity_times_mean_free_path_along_best_axis_1e-16_ohm_m2": 15.6, "resistivity_times_mean_free_path_along_worst_axis_1e-16_ohm_m2": 19.7, "spin_polarisation_of_current_percent": 68}, "ground_state": {"method": "r²SCAN", "program": "dft", "energy_above_hull_meV_per_atom": 39, "magnetic_order": "ferromagnetic"}, "notes_on_the_results": {"notes": ["The plasma frequency is 4.05 eV along [101], 3.48 at 25° from c and 3.36 along b, with a root mean square of 3.64.", "The resistivity times λ is 15.6 × 10⁻¹⁶ Ω m² at 4° from a, 17.7 at 4° from the normal to the ab plane and 19.7 along b, with a harmonic mean of 17.5.", "The mean plasma frequency is 3.34 eV for the majority spin and 1.45 eV for the minority spin, which add in squares. In these sums the two spins have 0.19 and 0.35 states per eV and atom, with root-mean-square velocities of 5.72 and 1.82 × 10⁵ m/s. With one relaxation time, the current's spin polarisation is 68%, in favour of the majority spin."]}, "run_times": {"this_property": ["r²SCAN single point with band energies, 41 runs (20 atoms, 320 k-points, spin-polarised): from 72 s (bands at 74 k-points) to 2.0 min (bands at 160 k-points) on 16 vCPUs (AMD EPYC), summing to 70 min.", "BoltzTraP2, band interpolation and Boltzmann transport, 4 runs (20 atoms): from 7 s (22 bands, 74 irreducible k-points) to 23 s (24 bands, 1,549 irreducible k-points) on 4 vCPUs (Intel Xeon), summing to 50 s.", "BoltzTraP2, band interpolation and Boltzmann transport (20 atoms, 23 bands, 4,108 irreducible k-points): 65 s on 32 vCPUs (AMD EPYC).", "Together these used 19 vCPU-hours."]}}